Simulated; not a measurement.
{"layers_of": "Me-amd", "formula": "C4H9N2", "series": "Only the coverage changes.", "abbreviations": {"Me-amd": "N,N'-dimethylacetamidinate, C4H9N2"}, "face": "RhAl(110)", "about": "Part of a network of reactions for the thermal atomic layer deposition of RhAl on itself. The slab was cut from the crystal at rev-vdW-DF2's lattice (a = 2.990 Å), and is 6.4 Å thick, with its lowest 50% of atoms held and Al and Rh outermost. In rev-vdW-DF2 it had the lowest surface energy of 8 endings of 5 low-index faces that aren't polar, each in its smallest cell, at chemical potentials midway between those of the film's equilibria with its two neighbouring solids. In rev-vdW-DF2's tests of this slab with Cl, CO and an adatom, a finer k-mesh than the energies' moved an energy of adsorption by up to 0.04 eV (2.3%), a wider cell (where the site was the same) by 0.009 eV (0.5%), and more held layers by 0.06 eV (3.7%), where the percentages are of those energies' mean size.", "method": "Plane-wave PAW DFT in our DFT code. rev-vdW-DF2 made the structures and vibrations, from starts that learned potentials proposed, and r²SCAN+rVV10, optB88-vdW and RPBE are single points on those structures. optB88-vdW is close kin to rev-vdW-DF2, so their agreement shows little. RPBE has no dispersion, so it binds large fragments too weakly, to the slab and to each other. A star marks what is adsorbed. Energies are electronic, with no zero-point energy unless they say so. PET-MAD ran with D3 dispersion. The slab is Al56Rh56, with its lowest 56 atoms held, in a cell of 1.77 nm² by 27.5 Å, with a dipole correction. Its k-mesh is 2×2 shifted for structures and 2×2 shifted for energies, which are extrapolated from a Gaussian smearing of 0.2 eV. Each energy had a search for lower electronic states. rev-vdW-DF2's also tested for a magnet, and the other methods have spin only where it found one. Each layer is the lowest that was found with every copy whole and touching the slab, and with no atom of the slab over about 1.8 Å from its site. It has to repeat with the cell, so an order that doesn't fit is missed. Copies may not come within bonding distance, of about 1.25 single bonds, except by metal, Si or B atoms, or as bare P. Nothing here tests a layer against breaking up, or against a compound of the film. The cell holds only a few copies, and some counts can't pack evenly in it. So where the binding jumps, and by how much, depends on the cell as well as on the ligand. ", "known_errors": ["Against 9 binding energies of H, O and small molecules on Ru, Rh and Ir, derived from measurements, the mean absolute error was 0.33 eV (29% of the mean size) in rev-vdW-DF2, 0.49 (43%) in r²SCAN+rVV10, 0.33 (29%) in optB88-vdW and 0.29 (25%) in RPBE. In rev-vdW-DF2, all of them were too strong. RPBE's error is mostly that of NH₃ and two alkanes, which it binds too weakly or not at all. In rev-vdW-DF2, 7 differences between them of over 0.2 eV (0.61 on average) were 25% off, and 100% had the right sign. So rev-vdW-DF2 missed our pass mark (0.2 eV and 25%, with differences under 50% off and 85% right in sign). Trends between faces are barely tested. No measured case had a halogen, a precursor or a large ligand, or was on Mo or a compound.", "Against the 7 densest layers seen in vacuum on Ru and Rh, the mean absolute error was 0.10 of a layer (17% of the mean size) in rev-vdW-DF2, 0.14 (23%) in r²SCAN+rVV10, 0.10 (17%) in optB88-vdW and 0.08 (14%) in RPBE. Ours end where one more molecule binds by under 30 kT, partly at assumed temperatures, and Cl's and Br's were 56% and 31% too dense in rev-vdW-DF2, though slow sticking may limit the measured ones. Against 2 measured falls of binding with coverage on Ru, the mean absolute error was 0.18 eV (41% of the mean size) in rev-vdW-DF2, 0.15 (34%) in r²SCAN+rVV10, 0.18 (40%) in optB88-vdW and 0.07 (16%) in RPBE. So rev-vdW-DF2 met our pass mark (20% in the layers, and 0.2 eV and 50% in the falls). No measured case was of a large ligand, or on Mo or a compound.", "For 42 random fragments and faces, a search twice as long from another seed differed by 0.010 eV a copy on average over 216 counts (4% of their mean change with coverage), and 0.24 at worst, where no atom of the slab had moved by over 0.8 Å. Where one had, it was 0.037 eV a copy on average over 69 counts (11% of their mean change with coverage), and 0.23 at worst.", "In 54 random cases with no spin in the narrower cells, VASP's r²SCAN+rVV10 gave the changes in a copy's mean energy with coverage within 0.011 eV of this program's on average (2.4% of their mean size), and 0.05 eV at worst."], "search": "At each count the learned potential PET-MAD began 64 to 96 relaxations, of ordered and random arrangements and of changes to the lowest. Another learned potential also ranked the lowest, with short anneals. DFT relaxed up to 5 of each count, and a lower one may exist.", "reaction": "4 CH4(g) + 2 NH3(g) → Me-amd* + 6.5 H2(g)", "how_to_read": "A further copy's energy is the mean for those added since the row before. Structures have z from the clean slab's highest atom, and leave out H. Distances between copies leave out H.", "clean_face_in_rev-vdW-DF2": {"sides_Å": [[14.65, 0.0], [-4.88, 12.08]], "repeats_of_its_smallest_cell": 14, "work_function_eV": 5.02, "highest_atoms_Å": "Al 8.54 8.63 -2.18; Al 10.98 5.18 -2.18; Al 13.43 1.73 -2.18; Al 6.10 6.90 -2.18; Al 8.54 3.45 -2.18; Al 10.99 0.00 -2.18; Al 1.22 8.63 -2.18; Al 3.66 5.18 -2.18; Al 6.10 1.73 -2.18; Al 3.66 10.36 -2.18; Al -1.22 6.90 -2.18; Al 1.22 3.45 -2.18; Al 3.66 0.00 -2.18; Al -3.66 10.36 -2.18; Rh 6.10 9.49 -2.24; Rh 8.54 6.04 -2.24; Rh 10.99 2.59 -2.24; Rh 3.66 7.77 -2.24; Rh 6.10 4.32 -2.24; Rh 8.54 0.86 -2.24; Rh -1.22 9.49 -2.24; Rh 1.22 6.04 -2.24; Rh 3.66 2.59 -2.24; Rh 1.22 11.22 -2.24; Rh 10.98 7.77 -2.24; Rh -1.22 4.32 -2.24; Rh 1.22 0.86 -2.24; Rh 8.54 11.22 -2.24; Al 7.32 10.36 0.00; Al 9.76 6.90 0.00; Al 12.21 3.45 0.00; Al 4.88 8.63 0.00; Al 7.32 5.18 0.00; Al 9.76 1.73 0.00; Al 0.00 10.36 0.00; Al 2.44 6.90 0.00; Al 4.88 3.45 0.00; Al 7.32 0.00 0.00; Al -2.44 8.63 0.00; Al 0.00 5.18 0.00; Al 2.44 1.73 0.00; Al 0.00 0.00 0.00; Rh 7.32 7.77 -0.18; Rh 9.76 4.32 -0.17; Rh 12.21 0.86 -0.17; Rh 4.88 6.04 -0.18; Rh 7.32 2.59 -0.18; Rh 4.88 11.22 -0.18; Rh 0.00 7.77 -0.17; Rh 2.44 4.32 -0.18; Rh 4.88 0.86 -0.18; Rh 2.44 9.49 -0.18; Rh -2.44 6.04 -0.17; Rh 0.00 2.59 -0.18; Rh -2.44 11.22 -0.17; Rh 9.76 9.49 -0.18"}, "layers": [{"copies": 1, "per_nm²": 0.6, "each_further_copy_eV": {"rev-vdW-DF2": 3.13, "r²SCAN+rVV10": 3.58, "optB88-vdW": 2.99, "RPBE": 5.12, "range": "2.13 eV, 57% of their mean size (0.59 eV without RPBE)", "signs": "agree"}, "in_rev-vdW-DF2": {"copies_by_their_bonds": {"N to 1 Al; N to 1 Rh": 1}, "bonds_to_the_slab_Å": {"N–Al": "1.93", "N–Rh": "2.14"}, "mean_bader_charge_e": -0.63, "work_function_eV": 4.28, "largest_move_of_a_slab_atom_Å": 0.16, "structure_Å": "C 2.19 10.96 2.82; N 2.31 12.22 2.08; C 2.48 13.37 2.74; C 2.48 13.36 4.25; N 2.65 14.50 2.06; C 3.03 15.71 2.78"}}, {"copies": 2, "per_nm²": 1.1, "each_further_copy_eV": {"rev-vdW-DF2": 3.17, "r²SCAN+rVV10": 3.57, "optB88-vdW": 3.0, "RPBE": 5.62, "range": "2.62 eV, 68% of their mean size (0.57 eV without RPBE)", "signs": "agree"}, "mean_of_all_copies_eV": {"rev-vdW-DF2": 3.15, "r²SCAN+rVV10": 3.57, "optB88-vdW": 3.0, "RPBE": 5.37}, "in_rev-vdW-DF2": {"copies_by_their_bonds": {"N to 1 Al; N to 1 Rh": 1, "N to 1 Al; N to 1 Al and 1 Rh": 1}, "bonds_to_the_slab_Å": {"N–Al": "1.95 to 2.15", "N–Rh": "2.14 to 2.33"}, "to_the_nearest_other_copy_Å": "3.12", "mean_bader_charge_e": -0.73, "work_function_eV": 3.67, "largest_move_of_a_slab_atom_Å": 0.15, "structure_Å": "C 7.85 6.27 2.80; N 7.71 5.03 2.05; C 7.70 3.86 2.72; C 8.03 3.85 4.20; N 7.42 2.73 2.08; C 7.22 1.52 2.87; C 4.48 4.74 2.69; N 4.40 3.47 1.96; C 3.87 2.41 2.54; C 3.44 2.44 3.98; N 3.62 1.30 1.78; C 3.17 0.12 2.54"}}, {"copies": 3, "per_nm²": 1.7, "each_further_copy_eV": {"rev-vdW-DF2": 3.23, "r²SCAN+rVV10": 3.69, "optB88-vdW": 3.03, "RPBE": 5.43, "range": "2.40 eV, 62% of their mean size (0.66 eV without RPBE)", "signs": "agree"}, "mean_of_all_copies_eV": {"rev-vdW-DF2": 3.17, "r²SCAN+rVV10": 3.61, "optB88-vdW": 3.01, "RPBE": 5.39}, "in_rev-vdW-DF2": {"copies_by_their_bonds": {"N to 1 Al; N to 1 Rh": 2, "N to 1 Al; N to 1 Al and 1 Rh": 1}, "bonds_to_the_slab_Å": {"N–Al": "1.95 to 2.14", "N–Rh": "2.14 to 2.36"}, "to_the_nearest_other_copy_Å": "3.16 to 3.42", "mean_bader_charge_e": -0.73, "work_function_eV": 3.25, "largest_move_of_a_slab_atom_Å": 0.16, "structure_Å": "C 7.64 6.31 2.84; N 7.52 5.06 2.10; C 7.54 3.89 2.76; C 7.83 3.90 4.25; N 7.34 2.75 2.11; C 7.20 1.51 2.87; C 4.13 5.05 2.53; N 3.74 3.85 1.77; C 3.46 2.75 2.52; C 3.75 2.76 4.00; N 2.98 1.67 1.93; C 2.88 0.41 2.67; C 14.15 -1.09 2.83; N 14.30 0.15 2.07; C 14.31 1.33 2.73; C 13.99 1.34 4.22; N 14.57 2.45 2.09; C 14.77 3.67 2.87"}}, {"copies": 4, "per_nm²": 2.3, "each_further_copy_eV": {"rev-vdW-DF2": 3.22, "r²SCAN+rVV10": 3.74, "optB88-vdW": 2.98, "RPBE": 5.69, "range": "2.71 eV, 69% of their mean size (0.76 eV without RPBE)", "signs": "agree"}, "mean_of_all_copies_eV": {"rev-vdW-DF2": 3.19, "r²SCAN+rVV10": 3.64, "optB88-vdW": 3.0, "RPBE": 5.46}, "in_rev-vdW-DF2": {"copies_by_their_bonds": {"N to 1 Al; N to 1 Rh": 3, "N to 1 Al; N to 1 Al and 1 Rh": 1}, "bonds_to_the_slab_Å": {"N–Al": "1.95 to 2.17", "N–Rh": "2.15 to 2.35"}, "to_the_nearest_other_copy_Å": "3.16 to 3.26", "mean_bader_charge_e": -0.73, "work_function_eV": 2.98, "largest_move_of_a_slab_atom_Å": 0.2, "structure_Å": "C 9.33 3.03 2.70; N 9.24 1.78 1.95; C 8.81 0.68 2.54; C 8.62 0.63 4.04; N 8.51 -0.41 1.78; C 8.15 -1.62 2.54; C 12.11 -0.26 2.86; N 12.30 0.98 2.11; C 12.51 2.10 2.77; C 12.74 2.08 4.27; N 12.53 3.29 2.13; C 12.68 4.52 2.89; C -0.28 9.25 2.88; N -0.13 10.48 2.13; C -0.02 11.65 2.79; C -0.11 11.61 4.30; N 0.14 12.78 2.11; C 0.50 14.02 2.80; C 1.69 0.70 2.83; N 1.99 1.92 2.08; C 2.09 3.09 2.74; C 1.81 3.13 4.23; N 2.42 4.19 2.08; C 2.74 5.40 2.83"}}, {"copies": 5, "per_nm²": 2.8, "each_further_copy_eV": {"rev-vdW-DF2": 3.4, "r²SCAN+rVV10": 3.94, "optB88-vdW": 3.17, "RPBE": 5.6, "range": "2.43 eV, 60% of their mean size (0.77 eV without RPBE)", "signs": "agree"}, "mean_of_all_copies_eV": {"rev-vdW-DF2": 3.23, "r²SCAN+rVV10": 3.7, "optB88-vdW": 3.03, "RPBE": 5.49}, "in_rev-vdW-DF2": {"copies_by_their_bonds": {"N to 1 Al; N to 1 Rh": 4, "N to 1 Al; N to 1 Al and 1 Rh": 1}, "bonds_to_the_slab_Å": {"N–Al": "1.96 to 2.18", "N–Rh": "2.15 to 2.36"}, "to_the_nearest_other_copy_Å": "3.16 to 3.64", "mean_bader_charge_e": -0.74, "work_function_eV": 2.69, "largest_move_of_a_slab_atom_Å": 0.23, "structure_Å": "C 9.37 3.05 2.71; N 9.27 1.80 1.96; C 8.83 0.71 2.55; C 8.64 0.66 4.05; N 8.52 -0.39 1.80; C 8.15 -1.59 2.56; C 12.12 -0.31 2.83; N 12.31 0.93 2.10; C 12.54 2.05 2.77; C 12.77 2.00 4.27; N 12.58 3.23 2.13; C 12.77 4.45 2.90; C -0.25 9.27 2.92; N -0.13 10.50 2.15; C 0.00 11.67 2.80; C -0.07 11.64 4.32; N 0.15 12.80 2.12; C 0.51 14.04 2.79; C 1.75 0.66 2.82; N 2.02 1.89 2.09; C 2.06 3.06 2.75; C 1.78 3.08 4.24; N 2.35 4.18 2.10; C 2.53 5.40 2.88; C 10.91 7.58 2.92; N 9.69 7.47 2.12; C 8.50 7.57 2.76; C 8.49 7.72 4.26; N 7.38 7.53 2.06; C 6.12 7.34 2.77"}}, {"copies": 6, "per_nm²": 3.4, "each_further_copy_eV": {"rev-vdW-DF2": 3.42, "r²SCAN+rVV10": 3.84, "optB88-vdW": 3.13, "RPBE": 6.45, "range": "3.32 eV, 79% of their mean size (0.71 eV without RPBE)", "signs": "agree"}, "mean_of_all_copies_eV": {"rev-vdW-DF2": 3.26, "r²SCAN+rVV10": 3.72, "optB88-vdW": 3.05, "RPBE": 5.65}, "in_rev-vdW-DF2": {"copies_by_their_bonds": {"N to 1 Al; N to 1 Rh": 6}, "bonds_to_the_slab_Å": {"N–Al": "1.95 to 1.97", "N–Rh": "2.15 to 2.20"}, "to_the_nearest_other_copy_Å": "3.17 to 3.26", "mean_bader_charge_e": -0.73, "work_function_eV": 2.64, "largest_move_of_a_slab_atom_Å": 0.27, "structure_Å": "C -1.76 7.58 2.84; N -2.13 8.78 2.11; C -2.38 9.92 2.78; C -2.30 9.95 4.30; N -2.68 11.03 2.11; C -3.00 12.21 2.90; C 2.04 8.26 2.65; N 2.15 6.96 2.00; C 1.90 5.83 2.68; C 1.51 5.91 4.14; N 2.00 4.66 2.06; C 1.71 3.44 2.79; C 9.42 8.24 2.66; N 9.52 6.95 2.01; C 9.23 5.82 2.68; C 8.92 5.90 4.16; N 9.21 4.66 2.03; C 8.79 3.49 2.79; C 5.03 4.42 2.94; N 5.09 3.19 2.17; C 5.29 2.02 2.79; C 5.62 2.00 4.27; N 5.19 0.88 2.11; C 5.43 -0.37 2.82; C 12.31 4.36 3.00; N 12.38 3.15 2.19; C 12.62 1.97 2.79; C 12.99 1.95 4.26; N 12.54 0.85 2.10; C 12.77 -0.41 2.80; C 5.56 7.65 2.91; N 5.15 8.82 2.15; C 4.90 9.97 2.80; C 4.82 9.97 4.31; N 4.73 11.09 2.11; C 4.51 12.33 2.82"}}, {"copies": 7, "per_nm²": 4.0, "each_further_copy_eV": {"rev-vdW-DF2": 6.0, "r²SCAN+rVV10": 6.21, "optB88-vdW": 5.83, "RPBE": 10.33, "range": "4.50 eV, 63% of their mean size (0.38 eV without RPBE)", "signs": "agree"}, "mean_of_all_copies_eV": {"rev-vdW-DF2": 3.65, "r²SCAN+rVV10": 4.08, "optB88-vdW": 3.45, "RPBE": 6.32}, "in_rev-vdW-DF2": {"copies_by_their_bonds": {"N to 1 Al; N to 1 Rh": 4, "N to 1 Al (×2)": 2, "N to 1 Rh (×2)": 1}, "bonds_to_the_slab_Å": {"N–Al": "1.94 to 2.09", "N–Rh": "2.14 to 2.21"}, "to_the_nearest_other_copy_Å": "2.85 to 3.00", "mean_bader_charge_e": -0.74, "work_function_eV": 2.47, "largest_move_of_a_slab_atom_Å": 0.3, "structure_Å": "C 3.98 5.07 2.78; N 5.07 5.66 2.01; C 6.19 6.00 2.62; C 6.31 6.02 4.13; N 7.28 6.31 1.86; C 8.47 6.71 2.61; C 7.94 -1.23 2.56; N 7.76 0.03 1.90; C 7.87 1.13 2.65; C 8.12 1.03 4.15; N 7.78 2.32 2.08; C 7.85 3.44 2.99; C 11.17 0.71 2.78; N 12.37 1.13 2.08; C 13.37 1.69 2.77; C 13.33 1.62 4.29; N 14.41 2.28 2.16; C 15.43 2.88 3.01; C -3.00 12.25 2.79; N -2.82 11.04 2.03; C -2.96 9.91 2.69; C -3.19 9.93 4.19; N -2.90 8.75 2.01; C -2.91 7.53 2.77; C -0.13 13.95 2.90; N -0.06 12.74 2.11; C 0.04 11.58 2.73; C 0.08 11.52 4.25; N 0.12 10.44 2.02; C 0.20 9.16 2.68; C 0.65 6.05 2.97; N -0.35 5.41 2.14; C -1.45 4.93 2.71; C -1.66 5.04 4.21; N -2.43 4.37 1.98; C -3.68 4.10 2.69; C 8.42 10.33 2.94; N 7.24 9.92 2.20; C 6.24 9.37 2.91; C 6.30 9.48 4.42; N 5.18 8.81 2.31; C 4.12 8.27 3.15"}}, {"copies": 8, "per_nm²": 4.5, "each_further_copy_eV": {"rev-vdW-DF2": 8.55, "r²SCAN+rVV10": 9.08, "optB88-vdW": 8.32, "RPBE": 11.42, "range": "3.10 eV, 33% of their mean size (0.76 eV without RPBE)", "signs": "agree"}, "mean_of_all_copies_eV": {"rev-vdW-DF2": 4.27, "r²SCAN+rVV10": 4.71, "optB88-vdW": 4.06, "RPBE": 6.96}, "in_rev-vdW-DF2": {"copies_by_their_bonds": {"N to 1 Al; N to 1 Rh": 4, "H to 1 Rh; N to 1 Al (×2)": 2, "H to 1 Rh; N to 1 Al": 2}, "bonds_to_the_slab_Å": {"H–Rh": "1.85 to 1.98", "N–Al": "1.93 to 2.04", "N–Rh": "2.15 to 2.22"}, "to_the_nearest_other_copy_Å": "2.76 to 2.91", "mean_bader_charge_e": -0.77, "work_function_eV": 2.68, "largest_move_of_a_slab_atom_Å": 0.54, "structure_Å": "C -1.17 6.10 2.51; N -0.02 5.50 1.89; C 1.04 5.33 2.67; C 0.97 5.62 4.16; N 2.18 4.91 2.14; C 3.29 5.05 3.06; C 6.15 6.10 2.51; N 7.29 5.49 1.89; C 8.34 5.29 2.67; C 8.24 5.52 4.17; N 9.49 4.89 2.14; C 10.58 4.98 3.10; C -0.37 12.01 2.29; N -0.89 10.76 1.76; C -1.55 9.94 2.61; C -1.40 10.05 4.11; N -2.30 8.97 2.13; C -3.06 8.17 3.07; C 7.02 12.04 2.26; N 6.50 10.79 1.75; C 5.82 9.99 2.61; C 5.96 10.15 4.11; N 5.07 9.02 2.14; C 4.30 8.25 3.10; C 1.21 8.53 2.53; N 1.96 9.64 1.98; C 2.35 10.66 2.72; C 2.21 10.70 4.23; N 2.92 11.72 2.11; C 3.77 12.56 2.93; C 8.51 8.47 2.50; N 9.27 9.58 1.97; C 9.65 10.59 2.72; C 9.50 10.62 4.23; N 10.22 11.66 2.12; C 11.03 12.50 2.98; C 6.78 2.63 2.38; N 5.36 2.94 2.41; C 4.78 2.61 3.61; C 5.68 2.56 4.85; N 3.50 2.37 3.69; C 2.88 2.20 4.99; C 14.15 2.63 2.33; N 12.74 2.98 2.44; C 12.23 2.67 3.68; C 13.11 2.91 4.91; N 11.01 2.25 3.84; C 10.52 2.05 5.19"}}], "denser_layers": "With 9 copies DFT's relaxations left no such layer: a copy rose out of contact with the slab (1 start). Beyond 7 in the cell further copies bind over 3.5 eV more weakly than a lone one in rev-vdW-DF2, so those rows are forced packings. A real layer may saturate well before that.", "whether_the_methods_agree_on_further_copies": {"margin_eV": 0.05, "on_each_member's_sign": {"agree": 8, "disagree": 0}, "on_each_pair's_order": {"agree": 19, "disagree": 4, "too_close_to_tell": 5}}, "run_times": ["a search for a fragment's layers with the learned potential PET-MAD (247 atoms): 9,233 s on 16 vCPUs (AMD EPYC).", "anneals by molecular dynamics, and relaxations with a learned potential, and not DFT, 9 runs (127 to 247 atoms): 48 to 141 s each on one shared H100.", "relaxations with a learned potential, and not DFT, 9 runs (127 to 247 atoms): 2 to 6 s each on one shared H100.", "rev-vdW-DF2 relaxation of a slab in our DFT code, 36 runs (112 to 247 atoms): 67 to 1,561 s each on 16 vCPUs (AMD EPYC, Intel Xeon).", "rev-vdW-DF2 single point on a slab in our DFT code, with a search for lower electronic states, 10 runs (112 to 232 atoms): 45 to 691 s each on 16 vCPUs (AMD EPYC).", "r²SCAN+rVV10 single point on a slab in our DFT code, with a search for lower electronic states, 9 runs (112 to 232 atoms): 139 to 449 s each on 16 vCPUs (AMD EPYC).", "optB88-vdW single point on a slab in our DFT code, with a search for lower electronic states, 9 runs (112 to 232 atoms): 38 to 121 s each on 16 vCPUs (AMD EPYC, Intel Xeon).", "RPBE single point on a slab in our DFT code, with a search for lower electronic states, 9 runs (112 to 232 atoms): 48 to 79 s each on 16 vCPUs (AMD EPYC)."]}